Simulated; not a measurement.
{"formula": "Sc6Pd5Cu", "space_group": "Immm", "property": "electric field gradients and quadrupole couplings", "method": {"name": "r²SCAN", "program": "dft", "known_error": "In our tests on 74 crystals, 83 quadrupole couplings of various elements lay typically 10% from the measured ones, and within 25% four times in five, though small ones can be far off."}, "caution": "Some of these results are doubtful; see the notes after them.", "structure": {"cell": {"a": 4.64, "b": 6.588, "c": 13.921}, "sites": [["Sc", "4g", 0, 0.2518, 0], ["Sc", "8l", 0, 0.2491, 0.3345], ["Pd", "2b", 0, 0.5, 0.5], ["Pd", "4i", 0, 0, 0.1685], ["Pd", "4j", 0.5, 0, 0.3336], ["Cu", "2c", 0.5, 0.5, 0]], "relaxed_in": "r²SCAN", "starting_structure": "a calculated one from the Alexandria database"}, "values": {"sites": null}, "ground_state": {"method": "r²SCAN", "program": "dft", "energy_above_hull_meV_per_atom": 1, "magnetic_order": "none"}, "notes_on_the_results": {"notes": ["The gradients are for atoms at rest. Vzz is the tensor's principal value of largest size, in 10²¹ V/m², and η its asymmetry. C_Q is the size of eQVzz/h, for ⁶³Cu, which has spin 3/2 and Q = −220 mb (Stone, IAEA, INDC(NDS)-0833, 2021). A site's number counts its element's sites in the structure's order. None is given as a value, since a gradient at Cu didn't settle.", "The gradient at Cu didn't settle, since its Vzz of about +0.37 changes by 0.10 on a coarser mesh of k-points.", "Vzz at other sites: Sc1 +0.28 (with η = 0.88, so of unsure sign), Sc2 +0.43, Pd1 −1.96, Pd2 +0.57, Pd3 +1.24. Vzz at Pd2 and Pd3 is unsure, since it changes much with the k-points.", "At another element's site that isn't called unsure, a coarser mesh of k-points may change the gradient by up to a quarter, or by 0.04 × 10²¹ V/m² where it is small."]}, "run_times": {"this_property": ["r²SCAN single point with electric field gradients, 2 runs (12 atoms): 11 s (432 k-points) and 22 s (960 k-points) on 16 vCPUs (AMD EPYC)."]}}